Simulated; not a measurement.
{"formula": "MnZrTe3", "space_group": "P2_1/m", "property": "Bader charges", "method": {"name": "r²SCAN+rVV10, with Bader's analysis of the density", "program": "our DFT code", "known_error": "In our tests on over 100 crystals, our DFT code's and VASP's mean charges of an element differed by 0.01 e in the median, and by about 0.3 e at most, in perchlorates, where our DFT code's match a calculation with all the electrons."}, "notes": ["Sites are numbered by element in the order of the structure's list, and are given only where an element's atoms differ by 0.05 e or more.", "A Bader charge is not an oxidation state: in a salt it's usually smaller, and in an alloy it also counts how the atoms share the space.", "Our own script averages the atoms' charges, and gives any maximum of the density on a bond between two like atoms of a non-metal or metalloid to those atoms.", "The values leave out spin–orbit coupling.", "The remaining notes are on the crystal's structure and ground state.", "The ground state's band edges weren't searched for again with spin–orbit coupling, so its gap with that may be too wide. The ground state's two gaps alone don't show whether spin–orbit coupling has inverted the bands.", "r²SCAN+rVV10 can choose the wrong magnetic order, or give one to a crystal that really has none."], "caution": "The crystal's structure or ground state is in some doubt; see the notes after the results.", "structure": {"cell": {"a": 8.147, "b": 4.012, "c": 8.221, "beta": 96.16}, "sites": [["Mn", "2e", 0.1325, 0.25, 0.1629], ["Zr", "2e", 0.6196, 0.25, 0.2661], ["Te", "2e", 0.1133, 0.25, 0.8137], ["Te", "2e", 0.3201, 0.25, 0.4683], ["Te", "2e", 0.6234, 0.25, 0.8926]], "relaxed_in": "r²SCAN+rVV10", "starting_structure": "a calculated one from the Alexandria database"}, "values": {"mean_charges_e": {"Mn": 0.99, "Zr": 1.71, "Te": -0.9}, "charges_of_unlike_sites_e": {"Te1": -0.95, "Te2": -0.86, "Te3": -0.89}, "mean_basin_volumes_Å3": {"Mn": 13.9, "Zr": 15.4, "Te": 34.8}}, "ground_state": {"method": "r²SCAN+rVV10", "program": "our DFT code", "energy_above_hull_meV_per_atom": 86, "magnetic_order": "antiferromagnetic"}, "notes_on_the_results": {"notes": ["The remaining notes are on the crystal's structure and ground state.", "Calculated moments can open a gap as narrow as this crystal's in one that is really a metal, as r²SCAN's do in TaSe₂, though a real gap may also be wider."]}, "run_times": {"this_property": ["Our DFT code, r²SCAN+rVV10 single point with Bader charges (20 atoms, 162 k-points, spin-polarised): 41 s on 16 vCPUs (AMD EPYC)."]}}